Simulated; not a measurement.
{"formula": "AgFe2Cl8", "space_group": "C2/m", "property": "relaxed structure and formation energy", "method": {"name": "r²SCAN+U+rVV10 (U = 2.5 eV on Fe)", "program": "dft", "known_error": "On oxides and halides with a U in our tests, it missed measured formation enthalpies by 0.03 eV per atom and volumes by 2% on average. Its competing phases and elements may have used any of our builds. Put on one zero, their energies agreed within 0.13 meV per atom in nine of ten, but about one magnetic run in fifty ended in another state."}, "notes": ["A learned potential took the relaxation's first steps, and DFT finished it. No distortion of lower symmetry was looked for, except any that an order of spins or orbitals brings, so the crystal may be unstable against one.", "The hull is built from a list of measured and predicted phases of these elements, in the same method. Most of those were relaxed by a learned potential and then loosely by DFT, which in a few left the potential's cell as it was.", "The energies of the metals with a U, and of O₂, F₂ and Cl₂, each have a shift that is fitted to measured formation enthalpies.", "A label such as Cl1 counts that element's sites, in the structure's order.", "The formation energy is relative to fcc Ag, Fe's fitted energy and Cl₂'s fitted energy.", "Our list of phases has no other structure of this formula, so none was compared.", "Its gap is called direct or indirect in the zone of the magnetic cell, which is twice as large as the crystal's primitive cell and folds its bands.", "r²SCAN+U+rVV10 can choose the wrong magnetic order, or give one to a crystal that really has none."], "caution": "Some of these results are doubtful; see the notes after them.", "structure": {"cell": {"a": 12.533, "b": 7.483, "c": 6.125, "beta": 99.13}, "sites": [["Ag", "2a", 0, 0, 0], ["Fe", "4i", 0.1816, 0, 0.6367], ["Cl", "4i", 0.1672, 0, 0.2635], ["Cl", "4i", 0.3534, 0, 0.743], ["Cl", "8j", 0.0977, 0.2325, 0.7554]], "relaxed_in": "r²SCAN+U+rVV10 (U = 2.5 eV on Fe)", "before_relaxation": {"source": "a calculated one from the Alexandria database", "space_group": "C2/m", "cell": {"a": 12.65, "b": 9.061, "c": 6.282, "beta": 100.05}, "sites": [["Ag", "2a", 0, 0, 0], ["Fe", "4i", 0.1877, 0, 0.6493], ["Cl", "4i", 0.1631, 0, 0.289], ["Cl", "4i", 0.3584, 0, 0.7429], ["Cl", "8j", 0.1102, 0.1927, 0.7716]]}}, "values": {"formation_energy_eV_per_atom": -0.828, "energy_above_hull_meV_per_atom": 72, "band_gap_eV": 0.4, "gap_is_direct": false, "least_direct_gap_eV": 0.43, "density_g_per_cm3": 2.95, "volume_Å3_per_atom": 25.78, "magnetic_order": "antiferromagnetic", "kind_of_order_is_decided_in_this_method": true, "net_moment_μB_per_formula_unit": 0.0, "dimensions_of_bonding": 1, "is_polar": false, "nearest_neighbours_Å": {"Fe–Cl": 2.15, "Ag–Cl": 2.43}, "neighbours": {"Ag": "6 Cl (2 at 2.43 and 4 at 2.71 Å) [AgCl₆ octahedron, uneven bonds, angles 80 to 100°]", "Fe": "4 Cl (1 at 2.15, 2 at 2.21 and 1 at 2.26 Å) [FeCl₄ tetrahedron, angles 103 to 114°]", "Cl1": "1 Fe at 2.26 Å and 1 Ag at 2.43 Å (Fe–Cl–Ag 126°)", "Cl2": "1 Fe at 2.15 Å", "Cl3": "1 Fe at 2.21 Å and 1 Ag at 2.71 Å (Fe–Cl–Ag 88°)"}, "shortest_distances_of_other_pairs_Å": {"Ag–Fe": 3.43}, "lowest_mixture_of_other_formulas": [{"formula": "FeCl3", "space_group": "R-3", "share_of_atoms": 0.727, "formation_energy_eV_per_atom": -1.054, "structure_is_from": "the Materials Project"}, {"formula": "Ag3Cl5", "space_group": "C2/m", "share_of_atoms": 0.242, "formation_energy_eV_per_atom": -0.551, "structure_is_by_analogy": true}, {"formula": "Cl2", "share_of_atoms": 0.03}], "energy_above_that_mixture_meV_per_atom": 72}, "notes_on_the_results": {"notes": ["Through its 6 Cl, Ag shares edges with 2 Fe, and corners with 2 Fe. Through its 4 Cl, Fe shares an edge with 1 Ag, and a corner with 1 Ag.", "The strongest bonds, judged by their lengths, form chains, and the shortest contact between those is Cl–Cl at 3.58 Å.", "Occupations of the d shells' natural orbitals, out of 1 for each spin, with U = 2.5 eV on Fe: Fe, majority 1.00 × 3, 0.99 × 2 and minority 0.27, 0.26, 0.22, 0.13 × 2.", "The electrons with a U may settle in several states, and this is the lowest that a search found in this cell.", "The crystal has moments on Ag, which has no U, and in our tests on such compounds the gap in r²SCAN+U+rVV10 was typically a third of HSE06's."]}, "run_times": {"relaxation_and_ground_state": ["The learned potential PET-OMat, first guess at the structure, which DFT may not use (11 atoms): 13 s on 4 vCPUs (Intel Xeon).", "r²SCAN+U+rVV10 single point (11 atoms, 30 k-points, spin-polarised): 56 s on 4 vCPUs (Intel Xeon).", "r²SCAN+U+rVV10 single point, 3 runs (11 atoms, spin-polarised, light settings): from 19 s (72 k-points) to 30 s (96 k-points) on 16 vCPUs (Intel Xeon), summing to 74 s.", "r²SCAN+U+rVV10 search for the lowest filling of the orbitals, 2 runs (spin-polarised, light settings): 33 s (11 atoms, 9 k-points) and 53 s (22 atoms, 4 k-points) on 4 vCPUs (Intel Xeon).", "r²SCAN+U+rVV10 single point, 5 runs: from 9 s (11 atoms, 72 k-points, light settings) to 34 s (11 atoms, 36 k-points, spin-polarised) on 4 vCPUs (Intel Xeon), summing to 1.9 min.", "r²SCAN+U+rVV10 single point, 18 runs (spin-polarised): from 5 s (11 atoms, 64 k-points, light settings) to 32 s (22 atoms, 32 k-points, light settings) on 16 vCPUs, summing to 4.3 min.", "r²SCAN+U+rVV10 relaxation, 5 runs (spin-polarised): from 10 s (11 atoms, 72 k-points, 2 steps) to 47 s (11 atoms, 60 k-points, 10 steps) on 16 vCPUs, summing to 2.2 min.", "r²SCAN+U+rVV10 single point with band energies, 2 runs (22 atoms, 72 k-points, spin-polarised): 45 s (bands at 22 k-points) and 2.0 min (bands at 103 k-points) on 16 vCPUs (Intel Xeon).", "Together these used 3.1 vCPU-hours."]}}